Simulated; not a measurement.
{"formula": "Ho3CuSiS7", "space_group": "P6_3", "property": "electric field gradients and quadrupole couplings", "method": {"name": "r²SCAN", "program": "our DFT code", "known_error": "In our tests on 74 crystals, 83 quadrupole couplings of various elements lay typically 10% from the measured ones, and within 25% four times in five, though small ones can be far off."}, "notes": ["The gradients are for atoms at rest. Vzz is the tensor's principal value of largest size. A coupling is the size of eQVzz/h, for the isotope's tabulated quadrupole moment Q (Stone, IAEA, INDC(NDS)-0833, 2021). A site's number counts its element's sites in the structure's order.", "Any hyperfine field from the 4f moments of Ho is left out.", "The remaining notes are on the crystal's structure and ground state.", "Ho is calculated as trivalent, with its 4f electrons held in the core, so their moment and levels are left out. Its PAW file is pslibrary's, regenerated with an added f projector that was set by agreement with VASP.", "r²SCAN puts Cu's and Ag's filled d levels too high, so such a compound's gap is typically 0.6 to 1.1 eV too narrow, and can close."], "caution": "Some of these results are doubtful; see the notes after them.", "structure": {"cell": {"a": 9.817, "c": 5.685}, "sites": [["Ho", "6c", 0.1303, 0.3576, 0], ["Cu", "2a", 0, 0, 0.4515], ["Si", "2b", "1/3", "2/3", 0.5892], ["S", "2b", "1/3", "2/3", 0.2197], ["S", "6c", 0.0958, 0.2579, 0.4687], ["S", "6c", 0.1058, 0.5824, 0.7388]], "relaxed_in": "r²SCAN", "starting_structure": "a calculated one from the Materials Project"}, "values": {"sites": {"Ho": {"Vzz_1e21_V_per_m2": null}, "Cu": {"Vzz_1e21_V_per_m2": 9.34, "asymmetry": 0.0, "Vzz_axis": "along c", "isotope": "63Cu", "quadrupole_coupling_size_MHz": 49.7, "highest_NQR_line_MHz": 24.8}, "Si": {"Vzz_1e21_V_per_m2": -0.9, "asymmetry": 0.0}, "S1": {"Vzz_1e21_V_per_m2": 9.36, "asymmetry": 0.0, "isotope": "33S", "quadrupole_coupling_size_MHz": 15.7, "highest_NQR_line_MHz": 7.86}, "S2": {"Vzz_1e21_V_per_m2": -2.48, "asymmetry": 0.99, "isotope": "33S", "quadrupole_coupling_size_MHz": 4.16, "highest_NQR_line_MHz": 2.39}, "S3": {"Vzz_1e21_V_per_m2": 9.7, "asymmetry": 0.15, "isotope": "33S", "quadrupole_coupling_size_MHz": 16.3, "highest_NQR_line_MHz": 8.17}}}, "ground_state": {"method": "r²SCAN", "program": "our DFT code", "energy_above_hull_meV_per_atom": 0, "magnetic_order_without_4f_moments": "none"}, "notes_on_the_results": {"notes": ["In 10²¹ V/m², Vzz comes out as −11.3 (asymmetry 0.71) at Ho. That isn't given as a value, since the 4f electrons are frozen as a round shell, which leaves out their own gradient.", "By Löwdin's projections, Cu's d orbitals hold 9.74 electrons, and dxy + dx²−y² − (dxz + dyz)/2 − dz² is −0.10, with z along the axis of Vzz. These counts move charge from anions to cations, so they compare only between sites with like neighbours, and to about 0.03 electron. A positive imbalance makes Vzz more positive, but uneven p orbitals, which aren't counted, often outweigh it.", "Where the asymmetry is near 1, Vzz's sign and axis say little."]}, "run_times": {"this_property": ["Our DFT code, r²SCAN single point with electric field gradients (24 atoms, 112 k-points): 13 s on 16 vCPUs (AMD EPYC).", "Our DFT code, r²SCAN single point (24 atoms, 112 k-points): 18 s on 16 vCPUs (AMD EPYC).", "Together these used 8.3 vCPU-minutes."]}}